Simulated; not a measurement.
{"formula": "HfZrRh", "space_group": "I4mm", "property": "electric field gradients and quadrupole couplings", "method": {"name": "r²SCAN", "program": "dft", "known_error": "In our tests on 74 crystals, 83 quadrupole couplings of various elements lay typically 10% from the measured ones, and within 25% four times in five, though small ones can be far off."}, "notes": ["The gradients are for atoms at rest. Vzz is the tensor's principal value of largest size. A coupling is the size of eQVzz/h, for the isotope's tabulated quadrupole moment Q (Stone, IAEA, INDC(NDS)-0833, 2021).", "Spin–orbit coupling is left out, which can move the gradients at and beside Hf. In our tests it moved some heavy elements' by next to nothing, and Bi's in Bi₂Se₃ by over half."], "caution": "Some of these results are doubtful; see the notes after them.", "structure": {"cell": {"a": 3.271, "c": 10.612}, "sites": [["Hf", "2a", 0, 0, 0], ["Zr", "2a", 0, 0, 0.3096], ["Rh", "2a", 0, 0, 0.6499]], "relaxed_in": "r²SCAN", "starting_structure": "a calculated one from the Alexandria database"}, "values": {"sites": {"Hf": {"Vzz_1e21_V_per_m2": 7.85, "asymmetry": 0.0, "Vzz_axis": "along c", "isotope": "177Hf", "quadrupole_coupling_size_MHz": 640, "highest_NQR_line_MHz": 137}, "Zr": {"Vzz_1e21_V_per_m2": 2.68, "asymmetry": 0.0, "isotope": "91Zr", "quadrupole_coupling_size_MHz": 11.4, "highest_NQR_line_MHz": 3.42}, "Rh": {"Vzz_1e21_V_per_m2": -1.96, "asymmetry": 0.0}}}, "ground_state": {"method": "r²SCAN", "program": "dft", "energy_above_hull_meV_per_atom": 14, "magnetic_order": "none"}, "notes_on_the_results": {"notes": ["At Zr and Rh, a coarser mesh of k-points may change the gradient by up to a quarter, or by 0.04 × 10²¹ V/m² where it is small.", "The remaining notes are on the crystal's structure and ground state.", "Another structure of this formula, one built by analogy with a form of HfZrIr, in space group Pnma, lies 9 meV per atom below the crystal."]}, "run_times": {"this_property": ["r²SCAN single point with electric field gradients (3 atoms, 18,432 k-points): 26 s on 16 vCPUs (AMD EPYC).", "r²SCAN single point with electric field gradients (3 atoms, 7,776 k-points): 42 s on 4 vCPUs (AMD EPYC).", "Together these used 9.7 vCPU-minutes."]}}